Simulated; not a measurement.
{"formula": "InGa2AlS6", "space_group": "C2/c", "property": "elastic stiffness", "method": {"name": "r²SCAN, from the stresses under strains of about 1% with the atoms relaxed, at 0 K", "program": "dft", "known_error": "In our tests of r²SCAN on semiconductors and insulators without moments, the bulk modulus was typically 6% from the measured one (167 crystals), and the shear modulus 4%, mostly too high (57)."}, "notes": ["The constants are the independent ones, in Voigt's notation, with x along a and y in the plane of a and b.", "The first three moduli are a polycrystal's, as Hill's means of Reuss's and Voigt's bounds, and they give the sound speeds and the Debye temperature. The hydrostatic bulk modulus is a single crystal's, in the limit of zero pressure. The minimum conductivity is Cahill's estimate of what vibrations alone would carry in the same solid fully disordered, at high temperature, and isn't the crystal's.", "An elastically stable crystal can still have unstable vibrations.", "The remaining notes are on the crystal's structure and ground state.", "The gap in r²SCAN is typically 20 to 30% too narrow, by our tests."], "values": {"bulk_modulus_GPa": 75.8, "shear_modulus_GPa": 35.3, "young_modulus_GPa": 91.7, "poisson_ratio": 0.3, "elastically_stable": true, "elastic_constants_GPa": {"C11": 118, "C12": 44.9, "C13": 50.1, "C22": 128, "C23": 57.7, "C33": 135, "C44": 49.0, "C55": 41.7, "C66": 28.1, "C15": 7.9, "C25": 14.5, "C35": -15.5, "C46": 17.0}, "density_g_per_cm3": 3.86, "hydrostatic_bulk_modulus_GPa": 75.3, "bulk_modulus_bounds_GPa": [75.3, 76.3], "shear_modulus_bounds_GPa": [31.6, 39.0], "universal_anisotropy_index": 1.2, "bulk_over_shear_modulus": 2.15, "young_moduli_along_x_y_z_GPa": [92.0, 89.5, 86.9], "linear_compressibilities_along_x_y_z_per_TPa": [5.42, 4.58, 3.29], "longitudinal_sound_speed_km_per_s": 5.64, "transverse_sound_speed_km_per_s": 3.03, "mean_sound_speed_km_per_s": 3.38, "debye_temperature_K": 368, "minimum_lattice_thermal_conductivity_W_per_m_K": 0.87}, "structure": {"cell": {"a": 11.957, "b": 10.953, "c": 6.369, "beta": 102.04}, "sites": [["In", "4e", 0, 0.2326, 0.25], ["Ga", "8f", 0.192, 0.0935, 0.8027], ["Al", "4e", 0, 0.5976, 0.25], ["S", "8f", 0.1085, 0.4213, 0.1141], ["S", "8f", 0.1273, 0.2663, 0.6228], ["S", "8f", 0.1314, 0.0768, 0.1133]], "relaxed_in": "r²SCAN", "starting_structure": "a calculated one from the Alexandria database"}, "ground_state": {"method": "r²SCAN", "program": "dft", "energy_above_hull_meV_per_atom": 43, "magnetic_order": "none"}, "run_times": {"this_property": ["r²SCAN relaxation in a fixed cell for the elastic constants, 9 runs (20 atoms, 48 k-points): from 13 s (5 steps) to 43 s (7 steps) on 16 vCPUs, summing to 3.6 min."]}}